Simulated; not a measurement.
{"title": "On GaF₃(01-12) at its fivefold site, one Ga atom takes 1 CH₃ in exchange for the surface's halide", "sort": "ligand exchange", "process": "A model of a step in thermal atomic layer etching. Materials and reagents are varied systematically, so this pair needn't be a known or workable etch.", "surface": "GaF₃(01-12) at its fivefold site. The reacting atom is one of the top Ga atoms, chosen for its low coordination. It starts with 5 F as neighbours, of which no F is terminal.", "notation": "Each energy is that of its equation's right side less the left, so it's negative where energy is released. What isn't in square brackets is a gas.", "series": [{"series": "On fluorides and fluorinated surfaces, a metal atom takes 1 CH₃ in exchange for the surface's halide", "what_changes": "the surface", "here": "GaF₃(01-12) at its fivefold site"}, {"series": "On surfaces of GaF₃, a metal atom takes 1 CH₃ in exchange for the surface's halide", "what_changes": "the face or the site", "here": "GaF₃(01-12) at its fivefold site"}, {"series": "On the fivefold site of the (01-12) face of a trifluoride of corner-sharing octahedra, a metal atom takes 1 CH₃ in exchange for the surface's halide", "what_changes": "the compound", "here": "GaF₃"}, {"series": "On GaF₃(01-12) at its fivefold site, one Ga atom takes 1 of an anionic ligand in exchange for the surface's halide", "what_changes": "the ligand", "here": "CH₃"}, {"series": "On GaF₃(01-12) at its fivefold site, one Ga atom takes one CH₃ after another", "what_changes": "their number", "here": 1}], "method": {"slab": "The slab was cut from the crystal, at r²SCAN+rVV10's lattice, as a stoichiometric and nonpolar one whose ending the learned potential PET-MAD chose. Both its sides were relaxed in r²SCAN+rVV10 before its lowest atoms were held. For this record DFT relaxed all but the 56 held atoms of the slab's 192 (Ga₄₈F₁₄₄), in a periodic cell of 14.21 by 14.21 Å at 86° (2.01 nm²) that is 30 Å high.", "dft": "Plane-wave PAW DFT in our DFT code, with a cutoff of 570 eV (around which the plane waves fade out), the Γ point alone, Gaussian smearing of 0.02 eV and a dipole correction. Each gas is one molecule in a box, at the same cutoff. Structures were converged on r²SCAN+rVV10's own forces, to 0.03 eV/Å unless a doubt says otherwise, by our optimiser, in which a learned potential only chooses the next point. Each energy is then a single point with a search for lower electronic states, magnetic ones included. The values in HSE06-D3(BJ), rev-vdW-DF2, RPBE and ωB97M-V are such single points on r²SCAN+rVV10's structures, and not those methods' own minima or saddles. RPBE has no dispersion term, so can put a state that dispersion binds, as it does a large adsorbed molecule, far too high.", "search": "Each changed surface was searched with the potential PET-MAD-S 1.6, learned from r²SCAN without spin, with D3(BJ) added, in 144 to 480 relaxations from random starts, short hot dynamics, ligands placed anew and hops of anions. Only forms in which every ligand is whole and bonded to the reacting atom, and no other metal atom has moved by over 1.6 Å, were counted. Those counts include a deeper search, from new starts and with more moves of anions, for the surface without its Ga atom and 3 F. The vacancy was also searched without the limit on moves. More starts were then made from these states' forms and their relatives' (with other ligands, or more or fewer, on this slab or a like one), and most were first relaxed and ranked with a second learned potential. Such a start led DFT to the given form of [the surface without its Ga atom and 3 F, with its other metal atoms free to change sites]. This record's counts and times leave out that ranking, and the starts that weren't kept. Molecules' shapes and spins were searched with the learned potential OrbMol-v2. DFT relaxed the lowest one or few of each, and its own lowest is given. A lower form may exist.", "crystal": "The bulk crystal is GaF₃ in the space group R-3c, relaxed in r²SCAN+rVV10, with a 5×5×5 mesh of k-points."}, "known_errors": ["This sort missed our check against the temperatures at which chlorosilanes and TiCl₄ begin to etch fluoride powders, which tests only an order. Over 17 cases, the energy of an atom's whole removal from one flat face in r²SCAN+rVV10 put 28 of 38 like pairs (74%) in the measured order, where the mark was 75% and chance gives 50%. Those cases rest on seven slabs, and no other ligand or sort of surface was tested.", "A search with twice the effort and another seed led DFT to a form of one of the changed surfaces over 0.1 eV lower in 11 of 46 repeated cases (by up to 1.33 eV). Those repeats were made without any deeper search. On halides, slabs with 1.5 to 2.1 times the atoms changed 12 cases' energies by 0.076 eV on average (2.1% of their mean size), and by at most 0.22. VASP, on the same structures and where it found the same total moments, changed 26 cases' energies by 0.035 eV on average (1.3% of their mean size), and by at most 0.18. A finer k-mesh changed 24 cases' energies by 0.007 eV on average (0.2% of their mean size), and by at most 0.08.", "With two or more ligands on the atom, one search alone can miss a far lower form. ", "Molecules and crystals passed our check of the changes between like cases, against measured or tabulated enthalpies, which include the vibrations that these energies lack. r²SCAN+rVV10's mean errors, with their shares of the enthalpies' mean size, were 0.17 eV (5%) for 19 sublimations of halides, 0.10 eV (9%) for 13 gaseous dimers and adducts, 0.31 eV (33%) for 9 gas reactions that each exchange two to four F for Cl (half of it from InF₃ alone) and 0.33 eV (35%) for 4 reactions that form gaseous acetylacetonates. In the first two groups its values mostly lie above the enthalpies. On r²SCAN+rVV10's structures the four shares were 4, 8, 50 and 52% in HSE06-D3(BJ); 11, 10, 39 and 46% in rev-vdW-DF2; 43, 42, 41 and 53% in RPBE; 4, 5, 35 and 24% in ωB97M-V.", "Energies are electronic ones, extrapolated to no smearing, with no zero-point, thermal or entropy terms and no spin–orbit coupling. They hold for this slab and coverage, and the slab's size wasn't varied for this case.", "These are differences between minima. No barrier was calculated, nor any decomposition of the ligands, and each gas is the one written molecule, though some would condense or form larger ones."], "values": [{"quantity": "energy to take up the last ligand from its acid", "definition": "[the starting surface] + CH₄ → [the surface with 1 CH₃ on its Ga atom and 1 F fewer] + HF", "eV": {"r²SCAN+rVV10": 1.58, "HSE06-D3(BJ)": 1.54, "rev-vdW-DF2": 1.39, "RPBE": 1.68, "ωB97M-V": 1.49}, "agreement": "The 4 methods with dispersion agree on the sign, and span 0.19 eV, or 12% of r²SCAN+rVV10's value. RPBE, without dispersion, has the same sign as r²SCAN+rVV10."}, {"quantity": "energy for the atom to leave with its ligands", "definition": "[the surface with 1 CH₃ on its Ga atom and 1 F fewer] → [the surface without its Ga atom and 3 F] + GaF₂(CH₃)", "eV": {"r²SCAN+rVV10": 3.73, "HSE06-D3(BJ)": 3.14, "rev-vdW-DF2": 2.81, "RPBE": 1.1, "ωB97M-V": 3.54}, "agreement": "The 4 methods with dispersion agree on the sign, and span 0.92 eV, or 25% of r²SCAN+rVV10's value. RPBE, without dispersion, has the same sign as r²SCAN+rVV10."}, {"quantity": "energy for the atom to leave as its plain halide", "definition": "[the starting surface] → [the surface without its Ga atom and 3 F] + GaF₃", "eV": {"r²SCAN+rVV10": 4.76, "HSE06-D3(BJ)": 4.23, "rev-vdW-DF2": 3.73, "RPBE": 2.28, "ωB97M-V": 4.55}, "agreement": "The 4 methods with dispersion agree on the sign, and span 1.03 eV, or 22% of r²SCAN+rVV10's value. RPBE, without dispersion, has the same sign as r²SCAN+rVV10."}, {"quantity": "energy of the whole removal from this site", "definition": "[the starting surface] + CH₄ → [the surface without its Ga atom and 3 F] + GaF₂(CH₃) + HF", "eV": {"r²SCAN+rVV10": 5.31, "HSE06-D3(BJ)": 4.69, "rev-vdW-DF2": 4.2, "RPBE": 2.78, "ωB97M-V": 5.03}, "agreement": "The 4 methods with dispersion agree on the sign, and span 1.11 eV, or 21% of r²SCAN+rVV10's value. RPBE, without dispersion, has the same sign as r²SCAN+rVV10."}, {"quantity": "energy of the vacancy's healing", "definition": "[the surface without its Ga atom and 3 F] → [the surface without its Ga atom and 3 F, with its other metal atoms free to change sites]", "eV": {"r²SCAN+rVV10": -1.06, "HSE06-D3(BJ)": -1.05, "rev-vdW-DF2": -1.06, "RPBE": -1.36, "ωB97M-V": -1.1}, "agreement": "The 4 methods with dispersion agree on the sign, and span 0.05 eV, or 5% of r²SCAN+rVV10's value. RPBE, without dispersion, has the same sign as r²SCAN+rVV10."}, {"quantity": "energy of the whole removal from the bulk crystal", "definition": "[one Ga atom's share of the bulk crystal] + CH₄ → GaF₂(CH₃) + HF", "eV": {"r²SCAN+rVV10": 3.48, "HSE06-D3(BJ)": 2.98, "rev-vdW-DF2": 2.68, "RPBE": 1.63, "ωB97M-V": 3.23}, "agreement": "The 4 methods with dispersion agree on the sign, and span 0.80 eV, or 23% of r²SCAN+rVV10's value. RPBE, without dispersion, has the same sign as r²SCAN+rVV10."}, {"quantity": "dimerisation energy of the product", "definition": "2 GaF₂(CH₃) → (GaF₂(CH₃))₂", "eV": {"r²SCAN+rVV10": -1.89, "HSE06-D3(BJ)": -1.68, "rev-vdW-DF2": -1.54, "RPBE": -1.17, "ωB97M-V": -1.78}, "agreement": "The 4 methods with dispersion agree on the sign, and span 0.35 eV, or 19% of r²SCAN+rVV10's value. RPBE, without dispersion, has the same sign as r²SCAN+rVV10."}, {"quantity": "energy to take up the last ligand from another reagent", "definition": "[the starting surface] + Al(CH₃)₃ → [the surface with 1 CH₃ on its Ga atom and 1 F fewer] + AlF(CH₃)₂", "eV": {"r²SCAN+rVV10": -0.59, "HSE06-D3(BJ)": -0.5, "rev-vdW-DF2": -0.71, "RPBE": -0.38, "ωB97M-V": -0.63}, "agreement": "The 4 methods with dispersion agree on the sign, and span 0.21 eV, or 36% of r²SCAN+rVV10's value. RPBE, without dispersion, has the same sign as r²SCAN+rVV10."}, {"quantity": "energy of the whole removal from this site by that reagent", "definition": "[the starting surface] + Al(CH₃)₃ → [the surface without its Ga atom and 3 F] + GaF₂(CH₃) + AlF(CH₃)₂", "eV": {"r²SCAN+rVV10": 3.14, "HSE06-D3(BJ)": 2.65, "rev-vdW-DF2": 2.1, "RPBE": 0.72, "ωB97M-V": 2.91}, "agreement": "The 4 methods with dispersion agree on the sign, and span 1.04 eV, or 33% of r²SCAN+rVV10's value. RPBE, without dispersion, has the same sign as r²SCAN+rVV10."}], "notes": ["In the search for the surface with 1 CH₃ on its Ga atom and 1 F fewer, the learned potential met a form 0.95 eV below its own lowest, in which a ligand broke up or bonded to another atom than a metal's, and which DFT didn't calculate. That form was passed over, so the state may be metastable.", "The energies of leaving and removal are to the vacancy at the atom's own site. Adding the energy of healing gives them once its neighbours have moved."], "states": {"about": "All of these are r²SCAN+rVV10's, unless a key names another method. An atom's number is its place in the cell, and a bonded neighbour is any atom within about 1.3 times the sum of the covalent radii. A slab's gap and edges are those of the whole thin slab at its k-points, surface states and underside included, so they aren't the material's own. Where a molecule has no bound empty level, its LUMO is a state of its box. The dipole is the whole cell's, and is positive where its positive end is on top. Numbers differ from state to state. Positions are those of the reacting atom, its ligands and their bonded neighbours, or of the atoms around a vacancy, with the vacuum along +z.", "each": [{"state": "the starting surface", "formula": "Ga₄₈F₁₄₄", "bonded_neighbours_Å": {"Ga44": "F173 1.83, F96 1.84, F172 1.84, F171 1.85, F175 1.85"}, "bonds_that_tie_it_to_the_surface_Å": {"Ga44": [1.83, 1.84, 1.84, 1.85, 1.85]}, "bader_charges_e": {"Ga44": 2.23}, "gap_eV": {"r²SCAN+rVV10": 4.49, "HSE06-D3(BJ)": 6.03}, "band_edges_from_the_vacuum_eV": {"r²SCAN+rVV10": {"highest_filled": -10.25, "lowest_empty": -5.76}, "HSE06-D3(BJ)": {"highest_filled": -11.43, "lowest_empty": -5.4}}, "dipole_e_Å": 0.0, "positions_Å": "Ga44 1.17 7.77 14.68; F96 -0.48 7.32 15.37; F171 2.97 8.10 14.45; F172 1.01 9.45 15.44; F173 0.60 8.18 12.99; F175 1.55 5.98 14.48"}, {"state": "the surface with 1 CH₃ on its Ga atom and 1 F fewer", "formula": "Ga₄₈CH₃F₁₄₃", "other_starts_relaxed_by_dft_lie_higher_by_eV": [0.04, 0.06, 0.22], "bonded_neighbours_Å": {"Ga44": "C192 1.94, F171 1.95, F172 1.98, F174 1.98, F176 2.04, F170 2.25"}, "bonds_that_tie_it_to_the_surface_Å": {"Ga44": [1.95, 1.98, 1.98, 2.04, 2.25]}, "ligands'_bonds_to_metal_atoms_Å": ["CH₃: C192–Ga44 1.94"], "rise_from_its_starting_place_Å": 0.48, "bader_charges_e": {"Ga44": 1.89, "C192": -0.36, "sum over the ligands": -0.28}, "gap_eV": {"r²SCAN+rVV10": 3.16, "HSE06-D3(BJ)": 4.15}, "band_edges_from_the_vacuum_eV": {"r²SCAN+rVV10": {"highest_filled": -8.39, "lowest_empty": -5.23}, "HSE06-D3(BJ)": {"highest_filled": -9.01, "lowest_empty": -4.86}}, "dipole_e_Å": 0.66, "positions_Å": "Ga44 1.12 7.68 15.17; F170 3.25 8.16 14.60; F171 0.83 9.60 15.29; F172 0.76 8.03 13.26; F174 1.48 5.90 14.39; F176 -0.88 7.45 15.50; C192 1.73 7.44 16.99; H193 2.42 6.60 17.06; H194 2.21 8.36 17.31; H195 0.87 7.22 17.62"}, {"state": "CH₄", "formula": "CH₄", "bonded_neighbours_Å": {"H1": "C2 1.09"}, "bader_charges_e": {"H1": -0.01, "C2": 0.02}}, {"state": "HF", "formula": "HF", "bonded_neighbours_Å": {"H1": "F2 0.92"}, "bader_charges_e": {"H1": 0.72, "F2": -0.72}}, {"state": "the surface without its Ga atom and 3 F", "formula": "Ga₄₇F₁₄₁", "other_starts_relaxed_by_dft_lie_higher_by_eV": [0.08, 0.1, 0.12, 0.19], "bonded_neighbours_Å": {"F170": "Ga40 1.77", "F172": "Ga44 1.72", "F95": "Ga15 1.73", "Ga47": "F180 1.72, F158 1.84, F173 1.89, F166 1.92, F76 1.93", "Ga44": "F172 1.72, F168 1.85, F169 1.89, F98 1.91, F171 1.92", "Ga45": "F179 1.72, F140 1.83, F127 1.86, F148 1.94, F167 1.97", "Ga31": "F174 1.86, F138 1.87, F141 1.90, F139 1.91, F137 1.92, F140 1.94"}, "gap_eV": {"r²SCAN+rVV10": 4.33, "HSE06-D3(BJ)": 5.87}, "dipole_e_Å": 0.64, "positions_Å": "Ga31 8.52 7.81 14.83; Ga44 1.09 4.17 14.93; Ga45 5.00 7.67 15.12; Ga47 1.45 11.27 14.92; F95 12.64 7.85 16.36; F170 0.66 8.26 12.97; F172 1.39 5.84 15.25"}, {"state": "GaF₂(CH₃)", "formula": "GaCH₃F₂", "bonded_neighbours_Å": {"Ga1": "F2 1.74, F3 1.74, C4 1.92"}, "bader_charges_e": {"Ga1": 1.73, "F2": -0.73, "F3": -0.73, "C4": -0.39}, "homo_lumo_gap_eV": {"r²SCAN+rVV10": 7.01, "HSE06-D3(BJ)": 7.84}, "positions_Å": "Ga1 7.39 8.11 7.82; F2 6.88 9.74 8.18; F3 6.44 7.47 6.51; C4 8.80 7.17 8.71; H5 9.23 7.79 9.49; H6 8.41 6.25 9.14; H7 9.57 6.90 7.99"}, {"state": "GaF₃", "formula": "GaF₃", "bonded_neighbours_Å": {"Ga1": "F4 1.72, F2 1.72, F3 1.72"}, "bader_charges_e": {"Ga1": 2.07, "F4": -0.69}}, {"state": "the surface without its Ga atom and 3 F, with its other metal atoms free to change sites", "formula": "Ga₄₇F₁₄₁", "other_starts_relaxed_by_dft_lie_higher_by_eV": [0.74, 0.94, 0.95, 1.15, 1.26], "bonded_neighbours_Å": {"F172": "Ga45 1.95, Ga44 1.96", "Ga45": "F95 1.85, F170 1.86, F169 1.90, F172 1.95, F97 1.98, F96 1.99", "F169": "Ga45 1.90, Ga47 1.97", "F170": "Ga45 1.86, Ga40 1.89", "F95": "Ga45 1.85, Ga15 1.92", "Ga15": "F174 1.71, F179 1.89, F99 1.90, F177 1.91, F95 1.92", "Ga31": "F139 1.72, F138 1.84, F137 1.90, F166 1.91, F127 2.01", "Ga16": "F102 1.85, F101 1.87, F100 1.89, F177 1.90, F99 1.91, F98 1.93"}, "gap_eV": {"r²SCAN+rVV10": 4.44, "HSE06-D3(BJ)": 5.98}, "dipole_e_Å": 0.3}, {"state": "(GaF₂(CH₃))₂", "formula": "Ga₂C₂H₆F₄", "other_starts_relaxed_by_dft_lie_higher_by_eV": [0.08], "bonded_neighbours_Å": {"Ga1": "F2 1.74, F3 1.92, F10 1.92, C4 1.92", "Ga8": "F9 1.74, F10 1.92, F3 1.92, C11 1.92"}, "bader_charges_e": {"Ga1": 1.78, "Ga8": 1.78, "F10": -0.76, "C11": -0.39}}, {"state": "Al(CH₃)₃", "formula": "AlC₃H₉", "bonded_neighbours_Å": {"Al1": "C2 1.95, C10 1.95, C6 1.95"}, "bader_charges_e": {"Al1": 2.35, "C10": -0.75}}, {"state": "AlF(CH₃)₂", "formula": "AlC₂H₆F", "bonded_neighbours_Å": {"Al1": "F2 1.66, C3 1.94, C7 1.94"}, "bader_charges_e": {"Al1": 2.41, "F2": -0.89, "C7": -0.77}}]}, "run_times": ["r²SCAN+rVV10 relaxation in our DFT code, with the learned potential PET-MAD choosing the steps, 16 runs (188 to 195 atoms): 59 to 362 s each on 16 vCPUs (AMD EPYC, AMD EPYC 9755).", "r²SCAN+rVV10 single point in our DFT code, with a search for lower electronic states, 16 runs (188 to 195 atoms): 98 to 259 s each on 16 vCPUs (AMD EPYC, AMD EPYC 9755).", "search for low forms with the learned potential PET-MAD and D3(BJ), 5 runs (188 to 195 atoms): 1,889 to 4,671 s each on 16 vCPUs (AMD EPYC, Intel Xeon).", "search for low forms with the learned potential PET-MAD and D3(BJ) (192 atoms): 2,441 s on 32 vCPUs (Intel Xeon).", "rev-vdW-DF2 single point in our DFT code, with a search for lower electronic states, 4 runs (188 to 195 atoms): 71 to 220 s each on 16 vCPUs (AMD EPYC, AMD EPYC 9755).", "RPBE single point in our DFT code, with a search for lower electronic states, 4 runs (188 to 195 atoms): 50 to 176 s each on 16 vCPUs (AMD EPYC, AMD EPYC 9755).", "HSE06-D3(BJ) single point in our DFT code, with a search for lower electronic states, 3 runs (188 to 195 atoms): 20 to 28 s each on one H200.", "ωB97M-V single point in our DFT code, with a search for lower electronic states, 2 runs (192 to 195 atoms): 58 to 64 s each on one H200.", "search for a molecule's low forms with the learned potential OrbMol-v2, 7 runs (2 to 13 atoms): 12 to 50 s each on 8 vCPUs (AMD EPYC).", "r²SCAN+rVV10 relaxation of a molecule in our DFT code, with the learned potential OrbMol-v2 choosing the steps, 8 runs (2 to 14 atoms): 12 to 35 s each on 16 vCPUs (AMD EPYC).", "r²SCAN+rVV10 single point of a molecule in our DFT code, with a search for lower electronic states, 6 runs (2 to 13 atoms): 29 to 50 s each on 8 vCPUs (AMD EPYC).", "rev-vdW-DF2 single point of a molecule in our DFT code, with a search for lower electronic states, 6 runs (2 to 13 atoms): 18 to 33 s each on 8 vCPUs (AMD EPYC).", "RPBE single point of a molecule in our DFT code, with a search for lower electronic states, 6 runs (2 to 13 atoms): 9 to 19 s each on 8 vCPUs (AMD EPYC).", "HSE06-D3(BJ) single point of a molecule in our DFT code, with a search for lower electronic states, 6 runs (2 to 13 atoms): 19 to 43 s each on 8 vCPUs (AMD EPYC).", "ωB97M-V single point of a molecule in our DFT code, with a search for lower electronic states, 3 runs (2 to 5 atoms): 61 to 72 s each on 8 vCPUs (AMD EPYC).", "ωB97M-V single point in our DFT code, with a search for lower electronic states, 2 runs (188 atoms): 59 to 64 s each on one H100.", "a run of our DFT code that needed more memory, 3 runs (7 to 13 atoms): 31 to 53 s each on 8 vCPUs (AMD EPYC).", "ωB97M-V single point of a molecule in our DFT code, with a search for lower electronic states, 4 runs (7 to 14 atoms): 17 to 19 s each on one H200.", "HSE06-D3(BJ) single point in our DFT code, with a search for lower electronic states (188 atoms): 21 s on one H100.", "r²SCAN+rVV10 single point of a molecule in our DFT code, with a search for lower electronic states, 2 runs (14 atoms): 35 to 37 s each on 16 vCPUs (AMD EPYC).", "rev-vdW-DF2 single point of a molecule in our DFT code, with a search for lower electronic states (14 atoms): 22 s on 16 vCPUs (AMD EPYC).", "RPBE single point of a molecule in our DFT code, with a search for lower electronic states (14 atoms): 18 s on 16 vCPUs (AMD EPYC).", "HSE06-D3(BJ) single point of a molecule in our DFT code, with a search for lower electronic states (14 atoms): 11 s on one H100.", "r²SCAN+rVV10 single point of the bulk crystal in our DFT code, with a search for lower electronic states (8 atoms): 5 s on 16 vCPUs (AMD EPYC).", "rev-vdW-DF2 single point of the bulk crystal in our DFT code, with a search for lower electronic states (8 atoms): 5 s on 16 vCPUs (AMD EPYC).", "RPBE single point of the bulk crystal in our DFT code, with a search for lower electronic states (8 atoms): 4 s on 16 vCPUs (AMD EPYC).", "HSE06-D3(BJ) single point of the bulk crystal in our DFT code, with a search for lower electronic states (8 atoms): 56 s on 16 vCPUs (AMD EPYC).", "ωB97M-V single point of the bulk crystal in our DFT code, with a search for lower electronic states (8 atoms): 18 s on one H200."]}